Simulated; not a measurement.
{"series": "Core levels of chlorinating gases, as free molecules", "what_changes": "the gas", "about": "These values are gathered from the members' own records, and the series may have further members that aren't given here. A pair of members is compared in the methods that have both. The methods disagree on it if two put it in opposite orders, each by more than any stated margin, and it's otherwise too close to tell if one is within that margin. Signs are counted likewise. A percentage is null where the mean size is within the margin. Agreement between methods doesn't show that they're right.", "quantities": [{"quantity": "Cl 2p3/2 binding energy from the vacuum level, in eV", "methods_and_checks": ["Plane-wave PAW DFT in VASP 6.6.1, as the difference of total energies with and without a core hole, corrected on a surface for the hole's periodic images. Each functional takes the same structure, which r²SCAN+rVV10 in our DFT code relaxed, mostly from a learned potential's proposal. Each element's binding energies are tied to one measured line, so the functionals' agreement on their size shows little, and it's their changes between members that test them. The runs have a frozen core, and on our test molecules r²SCAN's 2p shifts of Al, Si, P and S were on average 6 to 7% larger than all-electron PySCF's, by up to 0.6 eV, and some metals' were off by as large a share or more. A small shift whose initial- and final-state parts nearly cancel can be off by a larger one. A member with unlike atoms of an element gives the sort that its note names. Unless the quantity names an element, that atom can be of another element from one member to the next, as the one that binds comes first. Outside metals each face has its own zero, its vacuum level, so a change of binding energy between faces includes that of their potentials, and spectra wouldn't show it as it stands. Members can differ in their site and coverage, and their own records have the known errors."], "members": [{"member": "HCl", "note": "2p3/2 of Cl bonded to H", "r²SCAN": 207.39, "HSE06": 207.39, "RPBE": 207.39, "PBEsol": 207.39}, {"member": "Cl2", "note": "2p3/2 of Cl bonded to Cl", "r²SCAN": 207.92, "HSE06": 207.9, "RPBE": 207.84, "PBEsol": 207.91}, {"member": "BCl3", "note": "2p3/2 of Cl bonded to B", "r²SCAN": 206.88, "HSE06": 206.89, "RPBE": 206.78, "PBEsol": 206.87}, {"member": "CCl4", "note": "2p3/2 of Cl bonded to C", "r²SCAN": 206.87, "HSE06": 206.91, "RPBE": 206.76, "PBEsol": 206.86}, {"member": "SOCl2", "note": "2p3/2 of Cl bonded to S", "r²SCAN": 206.42, "HSE06": 206.45, "RPBE": 206.32, "PBEsol": 206.42}, {"member": "SO2Cl2", "note": "2p3/2 of Cl bonded to S", "r²SCAN": 207.33, "HSE06": 207.38, "RPBE": 207.17, "PBEsol": 207.28}], "agreement": {"margin": 0.1, "all methods": {"on_each_member's_sign": {"agree": 6, "disagree": 0}, "on_each_pair's_order": {"agree": 13, "disagree": 0, "too_close_to_tell": 2}}, "HSE06 against r²SCAN": {"on_each_member's_sign": {"agree": 6, "disagree": 0}, "on_each_pair's_order": {"agree": 13, "disagree": 0, "too_close_to_tell": 2}, "mean_difference": 0.0183, "mean_absolute_difference_as_percent_of_the_mean_size": 0.0, "mean_absolute_difference_in_changes_between_members_as_percent_of_their_mean_size": 5.2}, "RPBE against r²SCAN": {"on_each_member's_sign": {"agree": 6, "disagree": 0}, "on_each_pair's_order": {"agree": 13, "disagree": 0, "too_close_to_tell": 2}, "mean_difference": -0.0917, "mean_absolute_difference_as_percent_of_the_mean_size": 0.0, "mean_absolute_difference_in_changes_between_members_as_percent_of_their_mean_size": 9.4}, "PBEsol against r²SCAN": {"on_each_member's_sign": {"agree": 6, "disagree": 0}, "on_each_pair's_order": {"agree": 13, "disagree": 0, "too_close_to_tell": 2}, "mean_difference": -0.0133, "mean_absolute_difference_as_percent_of_the_mean_size": 0.0, "mean_absolute_difference_in_changes_between_members_as_percent_of_their_mean_size": 2.9}}}, {"quantity": "S 2p3/2 binding energy from the vacuum level, in eV", "methods_and_checks": ["Plane-wave PAW DFT in VASP 6.6.1, as the difference of total energies with and without a core hole, corrected on a surface for the hole's periodic images. Each functional takes the same structure, which r²SCAN+rVV10 in our DFT code relaxed, mostly from a learned potential's proposal. Each element's binding energies are tied to one measured line, so the functionals' agreement on their size shows little, and it's their changes between members that test them. The runs have a frozen core, and on our test molecules r²SCAN's 2p shifts of Al, Si, P and S were on average 6 to 7% larger than all-electron PySCF's, by up to 0.6 eV, and some metals' were off by as large a share or more. A small shift whose initial- and final-state parts nearly cancel can be off by a larger one. A member with unlike atoms of an element gives the sort that its note names. Unless the quantity names an element, that atom can be of another element from one member to the next, as the one that binds comes first. Outside metals each face has its own zero, its vacuum level, so a change of binding energy between faces includes that of their potentials, and spectra wouldn't show it as it stands. Members can differ in their site and coverage, and their own records have the known errors."], "members": [{"member": "SOCl2", "note": "2p3/2 of S bonded to O and 2 Cl", "r²SCAN": 174.39, "HSE06": 174.58, "RPBE": 174.09, "PBEsol": 174.16}, {"member": "SO2Cl2", "note": "2p3/2 of S bonded to 2 O and 2 Cl", "r²SCAN": 175.98, "HSE06": 176.18, "RPBE": 175.57, "PBEsol": 175.6}], "agreement": {"margin": 0.1, "all methods": {"on_each_member's_sign": {"agree": 2, "disagree": 0}, "on_each_pair's_order": {"agree": 1, "disagree": 0}}, "HSE06 against r²SCAN": {"on_each_member's_sign": {"agree": 2, "disagree": 0}, "on_each_pair's_order": {"agree": 1, "disagree": 0}, "mean_difference": 0.195, "mean_absolute_difference_as_percent_of_the_mean_size": 0.1, "mean_absolute_difference_in_changes_between_members_as_percent_of_their_mean_size": 0.6}, "RPBE against r²SCAN": {"on_each_member's_sign": {"agree": 2, "disagree": 0}, "on_each_pair's_order": {"agree": 1, "disagree": 0}, "mean_difference": -0.355, "mean_absolute_difference_as_percent_of_the_mean_size": 0.2, "mean_absolute_difference_in_changes_between_members_as_percent_of_their_mean_size": 6.9}, "PBEsol against r²SCAN": {"on_each_member's_sign": {"agree": 2, "disagree": 0}, "on_each_pair's_order": {"agree": 1, "disagree": 0}, "mean_difference": -0.305, "mean_absolute_difference_as_percent_of_the_mean_size": 0.2, "mean_absolute_difference_in_changes_between_members_as_percent_of_their_mean_size": 9.4}}}, {"quantity": "O 1s binding energy from the vacuum level, in eV", "methods_and_checks": ["Plane-wave PAW DFT in VASP 6.6.1, as the difference of total energies with and without a core hole, corrected on a surface for the hole's periodic images. Each functional takes the same structure, which r²SCAN+rVV10 in our DFT code relaxed, mostly from a learned potential's proposal. Each element's binding energies are tied to one measured line, so the functionals' agreement on their size shows little, and it's their changes between members that test them. The runs have a frozen core, and on our test molecules r²SCAN's 2p shifts of Al, Si, P and S were on average 6 to 7% larger than all-electron PySCF's, by up to 0.6 eV, and some metals' were off by as large a share or more. A small shift whose initial- and final-state parts nearly cancel can be off by a larger one. A member with unlike atoms of an element gives the sort that its note names. Unless the quantity names an element, that atom can be of another element from one member to the next, as the one that binds comes first. Outside metals each face has its own zero, its vacuum level, so a change of binding energy between faces includes that of their potentials, and spectra wouldn't show it as it stands. Members can differ in their site and coverage, and their own records have the known errors."], "members": [{"member": "SOCl2", "note": "1s of O bonded to S", "r²SCAN": 539.14, "HSE06": 539.06, "RPBE": 539.01, "PBEsol": 539.2}, {"member": "SO2Cl2", "note": "1s of O bonded to S", "r²SCAN": 539.52, "HSE06": 539.49, "RPBE": 539.35, "PBEsol": 539.55}], "agreement": {"margin": 0.1, "all methods": {"on_each_member's_sign": {"agree": 2, "disagree": 0}, "on_each_pair's_order": {"agree": 1, "disagree": 0}}, "HSE06 against r²SCAN": {"on_each_member's_sign": {"agree": 2, "disagree": 0}, "on_each_pair's_order": {"agree": 1, "disagree": 0}, "mean_difference": -0.055, "mean_absolute_difference_as_percent_of_the_mean_size": 0.0, "mean_absolute_difference_in_changes_between_members_as_percent_of_their_mean_size": 13.2}, "RPBE against r²SCAN": {"on_each_member's_sign": {"agree": 2, "disagree": 0}, "on_each_pair's_order": {"agree": 1, "disagree": 0}, "mean_difference": -0.15, "mean_absolute_difference_as_percent_of_the_mean_size": 0.0, "mean_absolute_difference_in_changes_between_members_as_percent_of_their_mean_size": 10.5}, "PBEsol against r²SCAN": {"on_each_member's_sign": {"agree": 2, "disagree": 0}, "on_each_pair's_order": {"agree": 1, "disagree": 0}, "mean_difference": 0.045, "mean_absolute_difference_as_percent_of_the_mean_size": 0.0, "mean_absolute_difference_in_changes_between_members_as_percent_of_their_mean_size": 7.9}}}]}